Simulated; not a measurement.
{"material": "Ag(111) on Al-ended Ti₃AlC₂(0001) (312 MAX structure)", "family": "metal films on conducting carbides and nitrides", "design": {"metal": "Ag(111)", "substrate": "Ti3AlC2(0001):Al"}, "interface": "Ag(111) on Al-ended Ti₃AlC₂(0001) (312 MAX structure)", "metal_structure": "fcc", "model": "A clean film on a clean face, at 0 K. It is strained to a common cell with at least six of its atoms to a layer, and never to a smaller one or a multiple of that, even where the two lattices match, so it usually meets the face at many different sites. The work of adhesion is the work to part them, or twice the metal's surface energy if that is less. The contact angle follows from it by the Young–Dupré equation.", "method": "r²SCAN+rVV10 with PAW at 450 eV, in the DFT code. The learned potential PET-MAD searched for the face's reconstruction and the film's placing, and DFT relaxed the lowest that it found, with the ceramic's lower half held and the film's outer layers rigid. There is no dipole correction. Each material's crystal and surface energy, and an insulator's band edges, were calculated once beforehand, and aren't among this design's timed runs.", "check_against_measurements": {"summary": "The work of adhesion was compared with published wetting, mostly read at second hand (Samsonov 1980, Xiao 1996, Nicholas 1998, Frage 2002, and others). Nearly all is of liquid drops, whose works were divided by 0.78, the median ratio of the liquids' measured tensions to the calculated surface energies. Only six pairs on these crystals were scored, too few for a verdict. Changes between Ag, Cu, Co and Ni on TiN were 0.89 J/m² off, against 1.68 for predicting none. The one change of substrate was 2.7 J/m² off, against a single doubtful angle for Co on ZrN, so the least change is supported only for a change of metal. On TiN and TiC, Ag, Cu, Co and Sn came out 0.5 to 1.2 J/m² too high. Pairs that reacted in the laboratory or were disputed were left out, though some are allowed here, such as Co on TiC. The angle was not scored, and the height is unchecked. Those six are all on the rock salt structure. Two that were found later, Cu on Mo₂C and Ag on Ti₂SnC, were missed by 0.1 and 0.2 J/m². The second was calculated to wet fully, so its value is just twice silver's surface energy. The other structures are unchecked, as are films of Sb, Bi and compounds.", "properties": {"work of adhesion": {"bar": "missed, with an error in a change of 1.30 J/m² where at most 0.45 was allowed, on 4 independent changes where 8 were needed", "least_change_taken_as_resolved": "1.5 J/m²"}}}, "warnings": ["This face's ending names its highest atoms, or an ionic crystal's highest cation, which needn't make up its whole outer plane."], "work_of_adhesion_J_per_m2": 2.39, "work_to_part_J_per_m2": 2.39, "work_to_part_before_sides_relax_J_per_m2": 2.53, "work_to_part_by_PET_MAD_J_per_m2": 2.05, "given_back_as_sides_relax_J_per_m2": {"film": 0.1, "ceramic": 0.04}, "contact_angle_degrees": 22, "metal_surface_energy_J_per_m2": 1.24, "ceramic_surface_energy_mean_of_both_faces_J_per_m2": 2.29, "first_layer_above_highest_ceramic_atom_angstrom": 2.19, "first_layer_to_nearest_ceramic_atom": {"Ag–Ti": {"least_angstrom": 4.41, "mean_angstrom": 4.59, "film_atoms": 13, "film_atoms_near_the_least": 11, "near_means_within_angstrom": 0.35}, "Ag–C": {"least_angstrom": 5.59, "mean_angstrom": 5.69, "film_atoms": 13, "film_atoms_near_the_least": 13, "near_means_within_angstrom": 0.35}, "Ag–Al": {"least_angstrom": 2.55, "mean_angstrom": 2.62, "film_atoms": 13, "film_atoms_near_the_least": 13, "near_means_within_angstrom": 0.35}}, "in_the_top_angstrom_of_a_cell_of_the_bare_face": "1 Al", "area_angstrom2": 97.6, "film_principal_strains": [0.0215, 0.0215], "angle_as_laid_between_film_shortest_in_plane_bond_and_face_shortest_repeat_degrees": 16.1, "k_mesh": [3, 3, 1], "crystals": ["Ti₃AlC₂ is indexed in P63/mmc, with a = 3.064 Å, c = 18.600 Å, as DFT relaxed it. It started from the Materials Project's entry mp-3747, which PET-MAD relaxed first."], "structure_relaxed_by_PET_MAD": {"cell_angstrom": [[0.0, -10.614, 0.0], [9.192, -5.307, 0.0], [0.0, 0.0, 36.616]], "elements": ["Ti", "Ti", "Ti", "Ti", "Ti", "Ti", "Ti", "Ti", "Ti", "Ti", "Ti", "Ti", "C", "C", "C", "C", "C", "C", "C", "C", "C", "C", "C", "C", "Ti", "Ti", "Ti", "Ti", "Ti", "Ti", "Ti", "Ti", "Ti", "Ti", "Ti", "Ti", "C", "C", "C", "C", "C", "C", "C", "C", "C", "C", "C", "C", "Ti", "Ti", "Ti", "Ti", "Ti", "Ti", "Ti", "Ti", "Ti", "Ti", "Ti", "Ti", "Al", "Al", "Al", "Al", "Al", "Al", "Al", "Al", "Al", "Al", "Al", "Al", "Ti", "Ti", "Ti", "Ti", "Ti", "Ti", "Ti", "Ti", "Ti", "Ti", "Ti", "Ti", "C", "C", "C", "C", "C", "C", "C", "C", "C", "C", "C", "C", "Ti", "Ti", "Ti", "Ti", "Ti", "Ti", "Ti", "Ti", "Ti", "Ti", "Ti", "Ti", "C", "C", "C", "C", "C", "C", "C", "C", "C", "C", "C", "C", "Ti", "Ti", "Ti", "Ti", "Ti", "Ti", "Ti", "Ti", "Ti", "Ti", "Ti", "Ti", "Al", "Al", "Al", "Al", "Al", "Al", "Al", "Al", "Al", "Al", "Al", "Al", "Ag", "Ag", "Ag", "Ag", "Ag", "Ag", "Ag", "Ag", "Ag", "Ag", "Ag", "Ag", "Ag", "Ag", "Ag", "Ag", "Ag", "Ag", "Ag", "Ag", "Ag", "Ag", "Ag", "Ag", "Ag", "Ag", "Ag", "Ag", "Ag", "Ag", "Ag", "Ag", "Ag", "Ag", "Ag", "Ag", "Ag", "Ag", "Ag", "Ag", "Ag", "Ag", "Ag", "Ag", "Ag", "Ag", "Ag", "Ag", "Ag", "Ag", "Ag", "Ag"], "positions_angstrom": [[4.596, -11.498, 5.5], [3.064, -8.845, 5.5], [0.0, -8.845, 5.5], [4.596, -6.191, 5.5], [1.532, -6.191, 5.5], [7.66, -11.498, 5.5], [3.064, -3.538, 5.5], [0.0, -3.538, 5.5], [6.128, -8.845, 5.5], [1.532, -11.498, 5.5], [7.66, -6.191, 5.5], [6.128, -14.152, 5.5], [6.128, -12.383, 6.523], [4.596, -9.729, 6.523], [1.532, -9.729, 6.523], [6.128, -7.076, 6.523], [3.064, -7.076, 6.523], [0.0, -7.076, 6.523], [4.596, -4.422, 6.523], [1.532, -4.422, 6.523], [7.66, -9.729, 6.523], [3.064, -1.769, 6.523], [0.0, -1.769, 6.523], [7.66, -4.422, 6.523], [7.66, -13.268, 7.852], [6.128, -10.614, 7.852], [3.064, -10.614, 7.852], [7.66, -7.961, 7.852], [4.596, -7.961, 7.852], [1.532, -7.961, 7.852], [6.128, -5.307, 7.852], [3.064, -5.307, 7.852], [0.0, -5.307, 7.852], [4.596, -2.654, 7.852], [1.532, -2.654, 7.852], [0.0, -0.0, 7.852], [4.596, -11.499, 9.13], [3.064, -8.845, 9.13], [9.192, -14.152, 9.13], [4.596, -6.192, 9.13], [1.532, -6.192, 9.13], [7.66, -11.499, 9.13], [3.064, -3.538, 9.13], [9.192, -8.845, 9.13], [6.128, -8.845, 9.13], [1.532, -0.885, 9.13], [7.66, -6.192, 9.13], [6.128, -3.538, 9.13], [6.128, -12.383, 10.205], [4.596, -9.73, 10.205], [1.532, -9.73, 10.205], [6.128, -7.076, 10.205], [3.064, -7.076, 10.205], [9.191, -12.383, 10.205], [4.596, -4.423, 10.205], [1.532, -4.423, 10.205], [7.66, -9.73, 10.205], [3.064, -1.769, 10.205], [9.191, -7.076, 10.205], [7.66, -4.423, 10.205], [7.66, -13.267, 12.492], [6.128, -10.614, 12.492], [3.064, -10.614, 12.492], [7.66, -7.96, 12.492], [4.596, -7.96, 12.492], [1.532, -7.96, 12.492], [6.128, -5.307, 12.492], [3.064, -5.307, 12.492], [0.0, -5.307, 12.492], [4.596, -2.653, 12.492], [1.532, -2.653, 12.492], [0.0, 0.0, 12.492], [6.128, -12.384, 14.779], [4.598, -9.731, 14.781], [1.534, -9.733, 14.783], [6.131, -7.077, 14.78], [3.066, -7.08, 14.781], [0.003, -7.08, 14.779], [4.596, -4.424, 14.78], [1.535, -4.424, 14.781], [7.663, -9.73, 14.779], [3.064, -1.77, 14.784], [0.004, -1.77, 14.783], [7.662, -4.425, 14.781], [4.595, -11.5, 15.858], [3.067, -8.85, 15.859], [9.194, -14.157, 15.858], [4.598, -6.195, 15.856], [1.535, -6.198, 15.855], [7.662, -11.501, 15.852], [3.063, -3.541, 15.859], [9.196, -8.847, 15.857], [6.132, -8.845, 15.855], [1.534, -0.887, 15.864], [7.663, -6.192, 15.858], [6.126, -3.54, 15.855], [7.657, -13.269, 17.148], [6.129, -10.611, 17.149], [3.064, -10.614, 17.164], [7.67, -7.954, 17.154], [4.6, -7.962, 17.156], [1.536, -7.972, 17.156], [6.128, -5.305, 17.154], [3.064, -5.311, 17.155], [9.196, -10.617, 17.149], [4.586, -2.651, 17.155], [1.534, -2.653, 17.163], [9.195, -5.309, 17.162], [6.124, -12.374, 18.435], [4.606, -9.724, 18.455], [1.54, -9.733, 18.469], [6.138, -7.071, 18.445], [3.069, -7.09, 18.448], [-0.004, -7.088, 18.434], [4.588, -4.422, 18.446], [1.537, -4.436, 18.453], [7.675, -9.732, 18.434], [3.062, -1.775, 18.468], [0.002, -1.765, 18.466], [7.651, -4.421, 18.45], [4.606, -11.485, 19.528], [3.085, -8.842, 19.55], [9.174, -14.151, 19.524], [4.599, -6.193, 19.519], [1.52, -6.225, 19.515], [7.662, -11.497, 19.515], [3.058, -3.558, 19.544], [9.203, -8.859, 19.525], [6.166, -8.84, 19.513], [1.533, -0.885, 19.546], [7.65, -6.175, 19.543], [6.108, -3.511, 19.513], [7.563, -13.214, 21.782], [6.218, -10.552, 21.783], [3.139, -10.642, 21.808], [7.814, -7.891, 21.805], [4.9, -7.898, 21.773], [1.491, -8.114, 21.807], [5.93, -5.094, 21.765], [2.993, -5.628, 21.774], [9.206, -10.708, 21.783], [4.469, -2.57, 21.807], [1.482, -2.72, 21.802], [9.152, -5.219, 21.801], [6.305, -16.531, 24.151], [5.769, -13.664, 24.019], [4.779, -10.778, 24.026], [3.965, -18.337, 24.143], [3.541, -15.402, 24.125], [9.069, -17.216, 24.023], [8.525, -14.314, 24.022], [7.664, -11.473, 23.968], [6.712, -19.334, 24.017], [2.742, -12.672, 24.009], [11.191, -15.105, 24.018], [10.521, -22.633, 24.01], [9.69, -19.926, 24.02], [5.747, -18.034, 26.462], [5.117, -15.146, 26.456], [4.38, -12.34, 26.4], [3.658, -9.462, 26.414], [2.932, -17.125, 26.457], [8.546, -18.795, 26.402], [7.941, -15.931, 26.419], [7.239, -13.094, 26.402], [6.466, -20.895, 26.402], [11.396, -19.6, 26.41], [10.73, -16.766, 26.392], [10.068, -13.864, 26.4], [9.289, -21.63, 26.399], [5.305, -19.627, 28.763], [4.598, -16.77, 28.763], [3.891, -13.912, 28.763], [3.184, -11.055, 28.763], [2.477, -8.197, 28.763], [8.134, -20.444, 28.763], [7.426, -17.586, 28.763], [6.719, -14.729, 28.763], [6.012, -11.871, 28.763], [10.962, -21.26, 28.763], [10.255, -18.403, 28.763], [9.548, -15.545, 28.763], [8.84, -12.688, 28.763], [6.248, -16.362, 31.116], [5.541, -13.504, 31.116], [4.834, -10.646, 31.116], [4.127, -18.403, 31.116], [3.42, -15.545, 31.116], [9.076, -17.178, 31.116], [8.369, -14.32, 31.116], [7.662, -11.463, 31.116], [6.955, -19.219, 31.116], [2.713, -12.688, 31.116], [11.197, -15.137, 31.116], [10.49, -22.893, 31.116], [9.783, -20.035, 31.116]]}, "structure_relaxed_by_DFT": {"cell_angstrom": [[0.0, -10.614, 0.0], [9.192, -5.307, 0.0], [0.0, 0.0, 36.616]], "elements": ["Ti", "Ti", "Ti", "Ti", "Ti", "Ti", "Ti", "Ti", "Ti", "Ti", "Ti", "Ti", "C", "C", "C", "C", "C", "C", "C", "C", "C", "C", "C", "C", "Ti", "Ti", "Ti", "Ti", "Ti", "Ti", "Ti", "Ti", "Ti", "Ti", "Ti", "Ti", "C", "C", "C", "C", "C", "C", "C", "C", "C", "C", "C", "C", "Ti", "Ti", "Ti", "Ti", "Ti", "Ti", "Ti", "Ti", "Ti", "Ti", "Ti", "Ti", "Al", "Al", "Al", "Al", "Al", "Al", "Al", "Al", "Al", "Al", "Al", "Al", "Ti", "Ti", "Ti", "Ti", "Ti", "Ti", "Ti", "Ti", "Ti", "Ti", "Ti", "Ti", "C", "C", "C", "C", "C", "C", "C", "C", "C", "C", "C", "C", "Ti", "Ti", "Ti", "Ti", "Ti", "Ti", "Ti", "Ti", "Ti", "Ti", "Ti", "Ti", "C", "C", "C", "C", "C", "C", "C", "C", "C", "C", "C", "C", "Ti", "Ti", "Ti", "Ti", "Ti", "Ti", "Ti", "Ti", "Ti", "Ti", "Ti", "Ti", "Al", "Al", "Al", "Al", "Al", "Al", "Al", "Al", "Al", "Al", "Al", "Al", "Ag", "Ag", "Ag", "Ag", "Ag", "Ag", "Ag", "Ag", "Ag", "Ag", "Ag", "Ag", "Ag", "Ag", "Ag", "Ag", "Ag", "Ag", "Ag", "Ag", "Ag", "Ag", "Ag", "Ag", "Ag", "Ag", "Ag", "Ag", "Ag", "Ag", "Ag", "Ag", "Ag", "Ag", "Ag", "Ag", "Ag", "Ag", "Ag", "Ag", "Ag", "Ag", "Ag", "Ag", "Ag", "Ag", "Ag", "Ag", "Ag", "Ag", "Ag", "Ag"], "positions_angstrom": [[4.596, -11.498, 5.5], [3.064, -8.845, 5.5], [0.0, -8.845, 5.5], [4.596, -6.191, 5.5], [1.532, -6.191, 5.5], [7.66, -11.498, 5.5], [3.064, -3.538, 5.5], [0.0, -3.538, 5.5], [6.128, -8.845, 5.5], [1.532, -11.498, 5.5], [7.66, -6.191, 5.5], [6.128, -14.152, 5.5], [6.128, -12.383, 6.523], [4.596, -9.729, 6.523], [1.532, -9.729, 6.523], [6.128, -7.076, 6.523], [3.064, -7.076, 6.523], [0.0, -7.076, 6.523], [4.596, -4.422, 6.523], [1.532, -4.422, 6.523], [7.66, -9.729, 6.523], [3.064, -1.769, 6.523], [0.0, -1.769, 6.523], [7.66, -4.422, 6.523], [7.66, -13.268, 7.852], [6.128, -10.614, 7.852], [3.064, -10.614, 7.852], [7.66, -7.961, 7.852], [4.596, -7.961, 7.852], [1.532, -7.961, 7.852], [6.128, -5.307, 7.852], [3.064, -5.307, 7.852], [0.0, -5.307, 7.852], [4.596, -2.654, 7.852], [1.532, -2.654, 7.852], [0.0, -0.0, 7.852], [4.596, -11.499, 9.13], [3.064, -8.845, 9.13], [9.192, -14.152, 9.13], [4.596, -6.192, 9.13], [1.532, -6.192, 9.13], [7.66, -11.499, 9.13], [3.064, -3.538, 9.13], [9.192, -8.845, 9.13], [6.128, -8.845, 9.13], [1.532, -0.885, 9.13], [7.66, -6.192, 9.13], [6.128, -3.538, 9.13], [6.128, -12.383, 10.205], [4.596, -9.73, 10.205], [1.532, -9.73, 10.205], [6.128, -7.076, 10.205], [3.064, -7.076, 10.205], [9.191, -12.383, 10.205], [4.596, -4.423, 10.205], [1.532, -4.423, 10.205], [7.66, -9.73, 10.205], [3.064, -1.769, 10.205], [9.191, -7.076, 10.205], [7.66, -4.423, 10.205], [7.66, -13.267, 12.492], [6.128, -10.614, 12.492], [3.064, -10.614, 12.492], [7.66, -7.96, 12.492], [4.596, -7.96, 12.492], [1.532, -7.96, 12.492], [6.128, -5.307, 12.492], [3.064, -5.307, 12.492], [0.0, -5.307, 12.492], [4.596, -2.653, 12.492], [1.532, -2.653, 12.492], [0.0, 0.0, 12.492], [6.127, -12.382, 14.782], [4.597, -9.728, 14.784], [1.534, -9.731, 14.786], [6.131, -7.074, 14.786], [3.066, -7.078, 14.786], [0.002, -7.077, 14.782], [4.595, -4.422, 14.786], [1.534, -4.422, 14.784], [7.663, -9.727, 14.782], [3.063, -1.768, 14.786], [0.003, -1.767, 14.786], [7.661, -4.422, 14.784], [4.596, -11.497, 15.86], [3.067, -8.846, 15.862], [9.193, -14.153, 15.86], [4.597, -6.191, 15.86], [1.534, -6.193, 15.857], [7.661, -11.498, 15.854], [3.063, -3.538, 15.862], [9.194, -8.843, 15.86], [6.13, -8.842, 15.857], [1.533, -0.884, 15.866], [7.662, -6.189, 15.862], [6.127, -3.537, 15.857], [7.658, -13.266, 17.148], [6.132, -10.611, 17.148], [3.068, -10.613, 17.156], [7.666, -7.956, 17.153], [4.602, -7.96, 17.155], [1.534, -7.965, 17.153], [6.128, -5.302, 17.156], [3.063, -5.31, 17.155], [9.195, -10.617, 17.148], [4.593, -2.651, 17.154], [1.533, -2.656, 17.157], [9.191, -5.304, 17.157], [6.126, -12.374, 18.43], [4.607, -9.724, 18.444], [1.536, -9.726, 18.448], [6.136, -7.069, 18.441], [3.068, -7.083, 18.441], [-0.003, -7.081, 18.43], [4.59, -4.42, 18.441], [1.533, -4.432, 18.444], [7.67, -9.729, 18.429], [3.066, -1.773, 18.449], [-0.002, -1.767, 18.449], [7.653, -4.415, 18.446], [4.607, -11.49, 19.524], [3.079, -8.847, 19.532], [9.183, -14.146, 19.524], [4.598, -6.191, 19.517], [1.522, -6.216, 19.514], [7.662, -11.496, 19.511], [3.057, -3.551, 19.534], [9.196, -8.856, 19.522], [6.158, -8.842, 19.514], [1.534, -0.885, 19.521], [7.657, -6.178, 19.534], [6.114, -3.513, 19.514], [7.573, -13.21, 21.762], [6.219, -10.558, 21.762], [3.092, -10.677, 21.771], [7.782, -7.875, 21.807], [4.84, -7.924, 21.747], [1.549, -8.092, 21.806], [5.975, -5.114, 21.747], [2.986, -5.532, 21.749], [9.197, -10.708, 21.762], [4.455, -2.598, 21.81], [1.464, -2.65, 21.769], [9.241, -5.237, 21.768], [6.304, -16.591, 24.121], [5.851, -13.749, 23.953], [4.772, -10.911, 23.962], [3.916, -18.319, 24.111], [3.57, -15.373, 24.108], [9.047, -17.166, 24.021], [8.621, -14.266, 23.96], [7.661, -11.48, 23.925], [6.593, -19.386, 23.955], [2.691, -12.709, 24.018], [11.242, -15.115, 24.015], [10.534, -22.525, 23.953], [9.586, -19.866, 23.957], [5.738, -18.049, 26.396], [5.129, -15.15, 26.391], [4.382, -12.369, 26.327], [3.675, -9.481, 26.337], [2.924, -17.116, 26.392], [8.52, -18.79, 26.328], [7.943, -15.912, 26.343], [7.25, -13.096, 26.323], [6.459, -20.912, 26.324], [11.369, -19.608, 26.339], [10.727, -16.766, 26.345], [10.084, -13.852, 26.328], [9.278, -21.622, 26.321], [5.307, -19.626, 28.66], [4.6, -16.769, 28.66], [3.893, -13.911, 28.66], [3.186, -11.054, 28.66], [2.479, -8.196, 28.66], [8.136, -20.443, 28.66], [7.428, -17.585, 28.66], [6.721, -14.728, 28.66], [6.014, -11.87, 28.66], [10.964, -21.259, 28.66], [10.257, -18.402, 28.66], [9.55, -15.544, 28.66], [8.842, -12.687, 28.66], [6.25, -16.361, 31.013], [5.543, -13.503, 31.013], [4.836, -10.646, 31.013], [4.129, -18.402, 31.013], [3.422, -15.544, 31.013], [9.078, -17.177, 31.013], [8.371, -14.32, 31.013], [7.664, -11.462, 31.013], [6.957, -19.218, 31.013], [2.715, -12.687, 31.013], [11.199, -15.136, 31.013], [10.492, -22.892, 31.013], [9.785, -20.035, 31.013]]}, "run_times": ["search of a film's placings with PET-MAD (196 atoms): 65 s on 16 vCPUs (AMD EPYC).", "r²SCAN+rVV10 relaxation of a slab (196 atoms): 586 s on 60 vCPUs (AMD EPYC).", "r²SCAN+rVV10 relaxation of a slab, 4 runs (52 to 144 atoms): 70 to 390 s each on 16 vCPUs (AMD EPYC, Intel Xeon)."]}